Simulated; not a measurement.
{"formula": "UNiRuPt", "space_group": "Pmmm", "property": "optical response and colour of a metal", "method": {"name": "r²SCAN", "program": "dft", "known_error": "In our tests on 21 metals, its reflectance near 633 nm missed the measured one by 4 percentage points in the median, but by 19 to 28 in copper, TiN and AuAl₂, and in an earlier test by 38 in VN."}, "notes": ["The spectrum is that of independent particles, without local fields or spin–orbit coupling. The free electrons' damping isn't calculated, but taken as 0.1 eV. The transitions between bands are smeared by 0.1 eV, and their lifetimes, which would smooth peaks and dips, are left out.", "A reflectance is a flat surface's at normal incidence, and the colour is that of its mirror reflection in daylight. They and ε are means over polarisations. The film is free-standing and has that mean ε, and the sunlight is AM1.5G. The sphere is far smaller than the wavelength, and a value for a range is a mean over photon energy. The dip is the lowest clear local minimum from 390 to 750 nm, and its place is only rough.", "These are the figures of the magnetic order that is given, and can change much with that order. The plasma energy and colour can be far off if the moments are false. Correlation, which makes the electrons of a narrow f band heavier, is left out, so the real plasma energies are probably lower. r²SCAN misplaces the f levels of uranium, so the transitions from or to them are unreliable.", "The lowest plasmon is taken as the first energy at which ε₁ rises through zero with an ε₂ under 2, or under 5 if that zero is sharp. The strongest peak of energy loss can lie far higher. Over 8 eV ε₁ often grazes zero, so the plasmon can be many eV wide, and another zero could have counted. Its energy hasn't been tested against measurement.", "The remaining notes are on the crystal's structure and ground state.", "A partly filled 5f shell has several states in r²SCAN, and a calculation can end in one that is up to 0.1 eV per atom above the lowest, with another gap and another ranking of the magnetic orders. In our tests, r²SCAN's volumes for metals with moments on uranium ran from 4% too small to 7% too large.", "DFT can miss strong correlation in the 5f bands of uranium, so the real states at the Fermi level may be quite different."], "caution": "The crystal's structure or ground state is in some doubt; see the notes after the results.", "structure": {"cell": {"a": 3.818, "b": 3.88, "c": 4.197}, "sites": [["U", "1a", 0, 0, 0], ["Ni", "1d", 0.5, 0, 0.5], ["Ru", "1f", 0.5, 0.5, 0], ["Pt", "1g", 0, 0.5, 0.5]], "relaxed_in": "r²SCAN", "starting_structure": "a calculated one from the Alexandria database"}, "values": {"unscreened_plasma_energy_of_free_electrons_eV": 3.0, "least_unscreened_plasma_energy_over_polarisations_eV": 2.69, "polarisation_of_plasmon_and_onset": "along c", "lowest_plasmon_eV": 14.92, "interband_onset_eV": null, "reflectance_percent": {"450 nm": 56, "550 nm": 54, "633 nm": 55, "650 nm": 54}, "permittivity_at_633_nm": {"ε1": 17, "ε2": 29}, "dip_in_reflectance": {"wavelength_nm": 700, "reflectance_percent": 52}, "interband_ε2": {"0.5 eV": 38, "0.75 eV": 37, "1 eV": 36, "1.25 eV": 37, "1.5 eV": 29, "2 eV": 30, "3 eV": 32, "5 eV": 15}, "colour_CIELAB": {"L*": 79, "a*": 3, "b*": -1, "C*": 3}, "sunlight_absorbed_by_an_opaque_piece_percent": 43, "daylight_through_a_10_nm_film_percent": 15, "width_of_hyperbolic_range_eV": 0.0, "absorption_of_a_small_sphere_in_water_um2_per_um3": {"400 to 700 nm": 7.0, "700 to 1350 nm": 3.4}, "mean_interband_ε2_from_800_to_2500_nm": 36}, "ground_state": {"method": "r²SCAN", "program": "dft", "energy_above_hull_meV_per_atom": 31, "magnetic_order": "ferromagnetic", "kind_of_order_is_decided_in_this_method": false}, "notes_on_the_results": {"notes": ["The free electrons' plasma energy is 3.00 eV (3.1 along a, 2.7 along b and 3.2 along c). The plasmon is given for light polarised along c, where the crystal conducts best. That polarisation's ε₁ first rises through zero at 0.57 eV, but with an ε₂ of 40 that is too damped to count as a plasmon. The lowest zero that is sharp, or has little loss, is the plasmon at 14.92 eV.", "Up to 8 eV, the mean ε₂ of the transitions between bands has a local peak of 32 at 3.0 eV. For light polarised along c, the ε₂ of the transitions between bands is already over 1 at 0.3 eV, the lowest energy that is looked at, so no onset is given. A clear window, in which it stays under 1 just above the plasmon, is looked for only where the plasmon lies under 5 eV.", "At 633 nm, depending on the polarisation, it reflects 54% along a, 52% along b and 60% along c, a contrast of 8 points.", "The absorption of a small sphere of it in water has no strong, clear peak between 0.5 and 5 eV, but rises to 34 μm² per μm³ by 5 eV. The sphere's plasmon needs ε₁ near −3.5 and a small ε₂.", "From 3.22 eV to 3.49 eV, ε₁ is negative for one polarisation and positive for another, and that is the widest of several such stretches. But to count as hyperbolic it has to be larger in size than ε₂ in both, and no such range is 0.05 eV wide. Within that stretch it comes nearest at 3.36 eV, where ε is −2.5 + 32i along a, 2.3 + 31i along b and −1.7 + 26i along c.", "The remaining notes are on the crystal's structure and ground state.", "The ground state's moments on uranium are the spins alone, without the orbital moments that spin–orbit coupling brings. The real moments on uranium, and their order, may be quite different, and in many such metals they vanish.", "The magnetic order is undecided, since the lowest states are too close to rank with confidence. DFT often gives a metal weak moments that the real one lacks, so this one's may not be real.", "Spin–orbit coupling takes the ground state's density of states at the Fermi level from 0.85 to 0.40 per eV per atom. So large a change may come from a sharp peak, and is then unreliable.", "The moments vanish in a run with spin–orbit coupling, so the magnetic order that is given may exist only without it."]}, "run_times": {"this_property": ["r²SCAN single point with independent-particle optics (4 atoms, 3,168 k-points, 47 empty bands, k·p interpolation between the k-points, spin-polarised): 12 min on 16 vCPUs (Intel Xeon)."]}}